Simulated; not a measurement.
{"formula": "Ti6RhZn", "space_group": "Pm-3", "property": "relaxed structure and formation energy", "method": {"name": "r²SCAN", "program": "dft", "known_error": "On alloys and other crystals with few anions or none in our tests, it missed measured formation enthalpies by 0.05 eV per atom and volumes by 1.5% on average. Its competing phases and elements may have used any of our builds. Put on one zero, their energies agreed within 0.13 meV per atom in nine of ten, but about one magnetic run in fifty ended in another state."}, "notes": ["A learned potential took the relaxation's first steps, and DFT finished it. No distortion of lower symmetry was looked for, except any that an order of spins or orbitals brings, so the crystal may be unstable against one.", "The hull is built from a list of measured and predicted phases of these elements, in the same method. Most of those were relaxed by a learned potential and then loosely by DFT, which in a few left the potential's cell as it was.", "In our tests the cohesive energies of 22 transition metals missed by 0.4 eV per atom on average, and a compound carries its elements' errors in proportion.", "The states at the Fermi level are averaged over about 0.1 eV.", "The formation energy is relative to ω-Ti (lower in r²SCAN than its usual form), fcc Rh and hcp Zn.", "Our list of phases has no other structure of this formula, so none was compared."], "caution": "Some of these results are doubtful; see the notes after them.", "structure": {"cell": {"a": 5.034}, "sites": [["Ti", "6f", 0.2506, 0, 0.5], ["Rh", "1a", 0, 0, 0], ["Zn", "1b", 0.5, 0.5, 0.5]], "relaxed_in": "r²SCAN", "before_relaxation": {"source": "a calculated one from the Alexandria database", "space_group": "R-3", "cell": {"a": 7.223, "c": 8.497}, "sites": [["Ti", "18f", 0.0025, 0.2458, 0.2447], ["Rh", "3a", 0, 0, 0], ["Zn", "3b", 0, 0, 0.5]]}}, "values": {"formation_energy_eV_per_atom": -0.276, "energy_above_hull_meV_per_atom": 42, "cohesive_energy_eV_per_atom": 4.65, "band_gap_eV": 0.0, "states_at_fermi_level_per_eV_per_atom": 0.82, "unenhanced_sommerfeld_coefficient_mJ_per_K2_per_mol_of_atoms": 1.92, "density_g_per_cm3": 5.93, "volume_Å3_per_atom": 15.94, "magnetic_order": "ferromagnetic", "kind_of_order_is_decided_in_this_method": false, "net_moment_μB_per_formula_unit": 3.78, "dimensions_of_bonding": 3, "is_polar": false, "nearest_neighbours_Å": {"Ti–Ti": 2.51, "Ti–Zn": 2.81, "Ti–Rh": 2.82}, "neighbours": {"Ti": "10 Ti (1 at 2.51, 1 at 2.52 and 8 at 3.08 Å), 2 Zn at 2.81 Å and 2 Rh at 2.82 Å", "Rh": "12 Ti at 2.82 Å [icosahedron]", "Zn": "12 Ti at 2.81 Å [icosahedron]"}, "lowest_mixture_of_other_formulas": [{"formula": "Ti4RhZn", "space_group": "P4/mmm", "share_of_atoms": 0.75, "formation_energy_eV_per_atom": -0.425, "structure_is_from": "OQMD"}, {"formula": "Ti", "share_of_atoms": 0.25}], "energy_above_that_mixture_meV_per_atom": 42}, "notes_on_the_results": {"notes": ["The crystal's relaxation began in space group R-3 with 8 atoms in the primitive cell, and ended within 0.03 Å of the higher symmetry of space group Pm-3.", "The magnetic order is undecided, since the lowest states are too close to rank with confidence. DFT often gives a metal weak moments that the real one lacks, so this one's may not be real."]}, "run_times": {"relaxation_and_ground_state": ["The learned potential PET-MAD, first guess at the structure, which DFT may not use (8 atoms): 16 s on 4 vCPUs (AMD EPYC).", "r²SCAN single point, 4 runs (8 atoms): from 7 s (250 k-points, light settings) to 16 s (250 k-points, spin-polarised, light settings) on 4 vCPUs, summing to 46 s.", "r²SCAN single point, 8 runs (spin-polarised): from 7 s (16 atoms, 5×5×5 k-mesh, light settings) to 74 s (16 atoms, 128 k-points, light settings) on 16 vCPUs (AMD EPYC), summing to 3.4 min.", "r²SCAN relaxation, 10 runs: from 15 s (8 atoms, 320 k-points, 8 steps) to 69 s (8 atoms, 320 k-points, spin-polarised, 9 steps) on 16 vCPUs (AMD EPYC), summing to 6.5 min.", "r²SCAN single point (8 atoms, 250 k-points, spin-polarised, light settings): 70 s on 4 vCPUs (AMD EPYC).", "r²SCAN single point, 3 runs (spin-polarised, light settings): from 33 s (8 atoms, 250 k-points) to 73 s (16 atoms, 128 k-points) on 16 vCPUs (AMD EPYC), summing to 2.4 min.", "r²SCAN single point with band energies (8 atoms, 686 k-points, bands at 266 k-points, spin-polarised): 20 s on 16 vCPUs (AMD EPYC).", "Together these used 3.5 vCPU-hours."]}}